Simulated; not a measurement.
{"formula": "FeSn2V3(PO4)6", "space_group": "P1", "property": "Bader charges", "method": {"name": "r²SCAN+U (U = 2.5 eV on Fe and 1 eV on V), with Bader's analysis of the density", "program": "our DFT code", "known_error": "In our tests on over 100 crystals, our DFT code's and VASP's mean charges of an element differed by 0.01 e in the median, and by about 0.3 e at most, in perchlorates, where our DFT code's match a calculation with all the electrons."}, "notes": ["Sites are numbered by element in the order of the structure's list, and are given only where an element's atoms differ by 0.05 e or more.", "A Bader charge is not an oxidation state: in a salt it's usually smaller, and in an alloy it also counts how the atoms share the space.", "Our own script averages the atoms' charges, and gives any maximum of the density on a bond between two like atoms of a non-metal or metalloid to those atoms.", "The values leave out spin–orbit coupling.", "The remaining notes are on the crystal's structure and ground state.", "In our tests on oxides, the gap in r²SCAN with a U missed measured ones by 0.5 eV on average, and was about as often too wide as too narrow.", "r²SCAN+U can choose the wrong magnetic order, or give one to a crystal that really has none.", "With a U, an order of the d orbitals can distort a crystal far more than it really does."], "caution": "The crystal's structure or ground state is in some doubt; see the notes after the results.", "structure": {"cell": {"a": 8.33, "b": 8.334, "c": 9.069, "alpha": 90.2, "beta": 117.15, "gamma": 119.87}, "sites": [["Fe", "1a", 0, 0, 0], ["Sn", "1a", 0.2653, 0.1308, 0.4091], ["Sn", "1a", 0.3366, 0.6699, 0.0248], ["V", "1a", 0.0205, 0.5119, 0.5404], ["V", "1a", 0.6141, 0.3041, 0.9201], ["V", "1a", 0.6256, 0.8187, 0.4313], ["P", "1a", 0.0986, 0.4122, 0.2281], ["P", "1a", 0.1069, 0.2003, 0.725], ["P", "1a", 0.528, 0.906, 0.729], ["P", "1a", 0.533, 0.1259, 0.2285], ["P", "1a", 0.811, 0.6877, 0.2231], ["P", "1a", 0.8127, 0.6199, 0.726], ["O", "1a", 0.0591, 0.1803, 0.8715], ["O", "1a", 0.0688, 0.2121, 0.2037], ["O", "1a", 0.1037, 0.4581, 0.3939], ["O", "1a", 0.1455, 0.3939, 0.6937], ["O", "1a", 0.2998, 0.7547, 0.6882], ["O", "1a", 0.3103, 0.2029, 0.779], ["O", "1a", 0.3211, 0.5682, 0.2525], ["O", "1a", 0.3345, 0.1282, 0.2005], ["O", "1a", 0.4835, 0.9217, 0.2423], ["O", "1a", 0.541, 0.9059, 0.568], ["O", "1a", 0.5573, 0.1484, 0.0734], ["O", "1a", 0.5786, 0.1089, 0.7939], ["O", "1a", 0.6619, 0.4582, 0.7693], ["O", "1a", 0.6619, 0.5105, 0.0639], ["O", "1a", 0.665, 0.7453, 0.2329], ["O", "1a", 0.6732, 0.652, 0.5667], ["O", "1a", 0.6908, 0.88, 0.8792], ["O", "1a", 0.7305, 0.2734, 0.4004], ["O", "1a", 0.922, 0.0349, 0.5541], ["O", "1a", 0.9288, 0.4168, 0.0673], ["O", "1a", 0.9298, 0.6578, 0.3933], ["O", "1a", 0.9313, 0.5513, 0.6797], ["O", "1a", 0.9851, 0.8598, 0.1987], ["O", "1a", 0.9942, 0.8028, 0.8824]], "relaxed_in": "r²SCAN+U (U = 2.5 eV on Fe and 1 eV on V)", "starting_structure": "a calculated one from the Materials Project"}, "values": {"mean_charges_e": {"Fe": 2.03, "Sn": 1.56, "V": 2.27, "P": 3.9, "O": -1.47}, "charges_of_unlike_sites_e": {"V1": 2.36, "V2": 2.36, "V3": 2.08, "O1": -1.48, "O2": -1.51, "O3": -1.45, "O4": -1.45, "O5": -1.46, "O6": -1.46, "O7": -1.51, "O8": -1.5, "O9": -1.5, "O10": -1.5, "O11": -1.49, "O12": -1.35, "O13": -1.46, "O14": -1.45, "O15": -1.51, "O16": -1.49, "O17": -1.48, "O18": -1.49, "O19": -1.47, "O20": -1.48, "O21": -1.48, "O22": -1.38, "O23": -1.5, "O24": -1.48}, "mean_basin_volumes_Å3": {"Fe": 7.9, "Sn": 23.6, "V": 7.2, "P": 2.8, "O": 15.4}}, "ground_state": {"method": "r²SCAN+U", "program": "our DFT code", "energy_above_hull_meV_per_atom": 58, "magnetic_order": "antiferromagnetic"}, "notes_on_the_results": {"notes": ["The remaining notes are on the crystal's structure and ground state.", "The crystal's relaxation began in space group R3 with 36 atoms in the primitive cell, and didn't keep that symmetry."]}, "run_times": {"this_property": ["Our DFT code, r²SCAN+U single point with Bader charges (72 atoms, 40 k-points, spin-polarised): 11 min on 16 vCPUs (AMD EPYC)."]}}